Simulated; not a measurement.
{"title": "Electromigration: the electrons' wind on Mo as it jumps into a vacancy of Mo3Al", "method": "Plane-wave PAW DFT, at 570 eV with a Fermi–Dirac smearing of 0.1 eV and no spin–orbit coupling, in a cell of 128 sites at the cold lattice. r²SCAN relaxed this named jump's ends, from shaken starts, and its path, by a nudged elastic band of five images that also tried three routes to the side, and searched its start and top for lower electronic states. Other routes through the crystal weren't searched here. On a spline through that band, and with no further relaxation, 9 images (half of them by symmetry) gave self-consistent Hamiltonians on 4×4×4 k-points, which the program projected on s, p and d orbitals on 2×2×2. The highest energy is that of a parabola through the top three. The wind is from our own script, and not from that program. It sets each Hamiltonian into the infinite crystal, solves for the scattered waves at the Fermi level (broadened by 0.06 eV) to all orders, fills them as a current would with one relaxation time for all, and sums their work on the atom and its yielding neighbours. Between images it interpolates the Hamiltonians by a cubic, and takes more points of that wherever the force peaks. PBEsol, RPBE and LAK take the same path, scaled to each one's own volume of the crystal, and start from the same spin state. This is a jump in the bulk, whereas atoms in a thin line mostly move along its boundaries and faces. LAK's energies aren't given.", "our tests": "From cells of 64 sites to ones of 108 or 125, r²SCAN's K changed by 1 to 11% for the own atoms of Al, Cu and Mo, by 9 µΩ·cm (over half of a value near zero) for Rh's, and by 40% for Ni in NiAl. From about 100 sites to twice as many, it changed by 7% for that jump and by 4% for one of Al in CuAl2. Twice as many images changed it by 2% or less for Mn in Cu and Nb in Al3Nb, by 3 and 12 µΩ·cm (17% and nearly all, of values near zero) for Ir in IrAl and Rh in RhSi, and by 6 to 48% for Co in Cu, Rh, Ir, W and Co2Si, whose electronic state seems to switch on the way. A band of 11 images changed it by at most 5% in five crooked jumps, and twice the broadening raised Mo's by 11%. On unrelaxed jumps in PBEsol, a rough second route through the program's own linear response gave the force at the top within about 15% in Cu and Al and 35% in Mo. The single relaxation time is untested, and matters most where electrons and holes nearly cancel.", "lab check": "This method missed its lab check. Against 14 firmly measured effective charges times resistivities, nearly all in noble or simple metals, the main method had the wrong sign in 1 (sodium, whose cold cell distorted), and erred by a factor of 1.7 on average, with a wrong sign counted as tenfold. Against 14 less certain ones it had the wrong sign in 4, and the factor was 3.3. In transition metals its sign was wrong in 3 of 4. Most measurements include the direct force, and laboratories differ severalfold. We found none for Ru, Mo, Rh, Ir, W or a compound.", "host": {"formula": "Mo3Al", "structure": "A15", "space group": "Pm-3n (223)", "a, b and c in r²SCAN, Å": [4.947, 4.947, 4.947]}, "jump": {"sites": "from the Mo site to another", "length, Å": 2.47, "in units of a, b and c": [0.5, 0.0, 0.0], "its path, in r²SCAN": "With its copies this jump leads only along chains."}, "result": {"about": "K is the current's work over the whole jump, divided by the jump's length, the charge e and the current density. It's negative where the atom is pushed along the electrons' flow, towards the anode, and K over the metal's resistivity is the wind's part of this jump's effective charge Z*. The field's direct force isn't in it. An element's measured Z* combines all the jumps that carry it through the crystal, and a solute's also has the flow of vacancies around it.", "the wind's coefficient K, in µΩ·cm, for a current along the jump": {"r²SCAN": -107, "PBEsol": -90, "RPBE": -89, "LAK": -98}, "K with the Fermi level 0.05 eV lower and higher, in r²SCAN": [-18, -146], "direction": "The direction is uncertain, as a value lies within 20 µΩ·cm of zero or changes sign with the Fermi level. K's real sign may be the opposite, since this method often had the wrong sign against the few, uncertain measurements in transition metals.", "the size of its mean force at 10 MA/cm², in r²SCAN, eV/µm": 0.11, "the highest energy over the start, with no current, eV": {"r²SCAN": 1.51, "PBEsol": 1.53, "RPBE": 1.42}, "rates": {"about": "The common logarithm of (kT/h) exp(−E/kT), per second, for this jump once the vacancy is there, with the highest energy as E. The prefactor is assumed, so it may be a power of ten or two off. In our tests, larger cells changed such barriers by up to 7%, or by up to about 2.5 powers of ten at 105 °C.", "105 °C": {"r²SCAN": -7.2, "PBEsol": -7.5, "RPBE": -6.0}, "400 °C": {"r²SCAN": 1.8, "PBEsol": 1.7, "RPBE": 2.5}}}, "along the path, in r²SCAN": {"the atom's progress along the jump at each image, Å": [0.09, 0.33, 0.62, 0.93, 1.24, 1.54, 1.85, 2.14, 2.38], "energy at each image, eV": [0.0, 0.23, 0.81, 1.34, 1.51, 1.34, 0.81, 0.23, 0.0], "K in each stretch between images, µΩ·cm": [-435, -442, -91, 419, 417, -91, -442, -435], "its nearest atoms in r²SCAN, Å": {"at the start": ["1 Mo at 2.50", "2 Al at 2.70", "2 Al at 2.80"], "at the top": ["2 Al at 2.56", "4 Mo at 2.83"]}, "the whole defect's resistivity, µΩ·cm per at.%": {"by our script, with Ziman's formula, along the jump": {"at the start": 50.6, "at the middle image": 57.3}, "at the start, as a mean over directions": {"by that formula": 51.3, "by the program's own solver, in r²SCAN": 52.7}}}, "series": ["The electrons' wind on the host atoms in conductors for wiring"], "structures, in r²SCAN": {"crystal": {"primitive vectors, Å": [[4.9469, 0.0, 0.0], [0.0, 4.9469, 0.0], [0.0, 0.0, 4.9469]], "atoms, Å": ["Al 0 0 0", "Al 2.4735 2.4735 2.4735", "Mo 1.2367 0 2.4735", "Mo 3.7102 0 2.4735", "Mo 0 2.4735 1.2367", "Mo 0 2.4735 3.7102", "Mo 2.4735 3.7102 0", "Mo 2.4735 1.2367 0"], "supercell, in primitive vectors": [[2, 0, 2], [0, 2, 2], [-2, 0, 2]]}, "the jump's two sites, Å": [[1.2367, 0.0, 2.4735], [3.7102, 0.0, 2.4735]], "the atom and its nearest at the start, from its first site": ["Mo 0.091 0 0", "Mo -2.411 0 0", "Al 1.29 2.424 0", "Al 1.29 -2.424 0", "Al -1.235 0 -2.462", "Al -1.235 0 2.462", "Mo 1.208 1.235 -2.501", "Mo 1.207 1.235 2.502", "Mo 1.208 -1.234 2.501", "Mo 1.208 -1.235 -2.503", "Mo -1.21 2.479 1.234", "Mo -1.213 2.48 -1.234", "Mo -1.213 -2.479 -1.234", "Mo -1.211 -2.48 1.234", "Al 3.661 0 2.423", "Al 3.661 0 -2.424", "Al -3.689 2.467 0", "Al -3.689 -2.467 0"], "the atom and its nearest at the top, from its first site": ["Mo 1.237 0 0", "Al 1.237 2.558 0", "Al 1.237 -2.559 0", "Mo 1.237 1.257 -2.536", "Mo 1.237 -1.257 2.536", "Mo 1.237 1.257 2.538", "Mo 1.237 -1.257 -2.538", "Al 3.659 0 -2.425", "Al -1.185 0 -2.424", "Al -1.185 0 2.425", "Al 3.659 0 2.424", "Mo 4.826 0 -0.001", "Mo -2.353 0 0.001", "Mo -1.215 2.472 1.237", "Mo 3.688 2.474 -1.238", "Mo 3.69 2.473 1.237", "Mo -1.216 -2.473 -1.238", "Mo -1.215 -2.474 1.237", "Mo 3.689 -2.473 -1.237", "Mo -1.217 2.474 -1.238", "Mo 3.69 -2.474 1.238"]}, "run_times": ["r²SCAN relaxation of the perfect crystal (8 atoms): 12 s on 8 vCPUs (AMD EPYC).", "r²SCAN relaxations and nudged elastic band in the DFT code (127 atoms): 5,629 s on 16 vCPUs (AMD EPYC).", "r²SCAN single points along a jump, with their models in local orbitals, in the DFT code (127 atoms): 1,646 s on 32 vCPUs (AMD EPYC).", "PBEsol stresses of the perfect crystal, for its volume, in the DFT code (8 atoms): 11 s on 8 vCPUs (AMD EPYC).", "PBEsol single points along a jump, with their models in local orbitals, in the DFT code (127 atoms): 1,492 s on 32 vCPUs (AMD EPYC).", "RPBE stresses of the perfect crystal, for its volume, in the DFT code (8 atoms): 11 s on 8 vCPUs (AMD EPYC).", "RPBE single points along a jump, with their models in local orbitals, in the DFT code (127 atoms): 1,891 s on 32 vCPUs (AMD EPYC).", "LAK stresses of the perfect crystal, for its volume, in the DFT code (8 atoms): 19 s on 8 vCPUs (AMD EPYC).", "LAK single points along a jump, with their models in local orbitals, in the DFT code (127 atoms): 2,466 s on 32 vCPUs (Intel Xeon).", "r²SCAN residual resistivity in the DFT code (127 atoms): 374 s on 16 vCPUs (AMD EPYC)."]}